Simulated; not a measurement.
{"property": "core-level binding energies and their shifts (XPS)", "surface": "bare hexagonal La₂O₃(0001)", "species": "SiH2Cl2 (dichlorosilane), after a reaction on the surface. It is split into ClH2Si (bonded to the surface's La and O) and Cl (bonded to the surface's La). Within the adsorbate 1 Si–Cl bond opened. Within the slab 1 La–O bond formed.", "structure_from": "r²SCAN+rVV10 in our DFT code relaxed it, after a search with a learned potential. That search was for the whole adsorbate and met this product on the way, so other products may lie lower, and the barrier to it wasn't calculated. In that functional it lies at -2.38 eV from the clean slab and the free adsorbate.", "series": ["Core levels of the products of the adsorption of the chlorosilanes on bare hexagonal La₂O₃(0001), changing the number of Cl", "Core levels of the products of the adsorption of the disubstituted silanes, SiH2X2, on bare hexagonal La₂O₃(0001), changing the group X", "Core levels of the products of the adsorption of SiH2Cl2 on bare oxides, changing the oxide", "Core levels of the products of the adsorption of SiH2Cl2 on hexagonal La₂O₃(0001), changing how the surface is ended"], "slab": "The slab was cut from the bulk crystal, with 2 layers of five planes, of which the lowest is held. Its back is bare and relaxed. Here its cell has 54 O, 36 La, Si, 2 H and 2 Cl in all, on 1.20 nm², which makes 0.83 of the added species per nm².", "definition": "A binding energy is the energy that takes one electron out of that atom's core shell, with the other electrons relaxed and the nuclei held, as in the main line of an X-ray photoelectron spectrum (XPS). It counts from the clean face's vacuum level, with the substrate's own lines held where they are on the clean face, as spectra are aligned in practice. A measured spectrum counts from the sample's Fermi level, and so lies several eV lower, so it's the distances between the lines here, the substrate's included, that compare with one. A shift is this line less the other, so that a positive one is a higher binding energy. Its initial-state part is the change in the depth of the shell's Kohn–Sham level without a hole, and its final-state part is the rest, which is negative where the hole is better screened. Satellites, multiplets and vibrations are left out.", "method": "Plane-wave PAW DFT in VASP 6.6.1, in r²SCAN, HSE06 and PBEsol, all on that one structure, with a cutoff of 450 eV, real-space projectors, Gaussian smearing of 0.05 eV, the Γ point, and the Coulomb kernel cut off across the vacuum. The PAW files are O, La, Si_GW, H and Cl_GW. Each energy is the difference of two self-consistent total energies, with and without the hole (ΔSCF). The hole is spherical and has no spin, and the rest of the core is frozen. The runs have no spin. The electron leaves the slab. Our own classical correction turns the thin slab, with a hole in every cell, into a thick solid with one hole. It treats the hole as a charge in a layered dielectric (after Komsa and Pasquarello, Phys. Rev. Lett. 110, 095505, 2013), whose permittivity is the slab's own answer to a field in r²SCAN. With a hole the bands' fillings are held, with few or no empty bands, so VASP's warnings of too few bands and of their order are expected. The energy is minimised until a step gains under 3 meV, or for at most 16 steps (twice, if those still gain over 30), in PBEsol from the ground state's orbitals, and then in each other functional from the last one's. That aims at the state which grows out of the ground state, though where the hole pulls an empty level down, electrons can drift into it. Charges are Bader's, from critic2, and count the hole's own. They're only a rough guide to a shift, since a hole makes its atom's basin swell, and the border between two atoms of one element moves easily. So a species' gain of Bader electrons overstates what the hole draws from the slab, most of all where its atom is bonded to the surface. A bond here is a distance within about 0.4 Å of the sum of two covalent radii. For H that is 0.3 Å, so a line's fragment may be named without an H that bridges to the surface.", "scale": "The calculation gives only differences, so each functional is made to match one measured line of each element, which no shift depends on: Si 2p3/2 at 107.1 eV in SiH4 gas (our estimate from the 107.3 eV that Ozaki et al., 2016 give for Si 2p, which we take for the doublet's centre); Cl 2p3/2 at 207.39 eV in HCl gas (as given by Beach, 1985); O 1s at 539.9 eV in H2O gas (as given by Ozaki et al., 2016).", "known_errors": "Our lab check was on OH, water and small molecules on oxides, half of them on TiO₂. r²SCAN missed 14 measured shifts between two lines of one element in one sample by 0.30 eV on average, or 11% of their mean size (HSE06 by 0.31 eV and PBEsol by 0.29 eV), and by 1.1 at most, and had the right sign in 14 of the 14 of 0.2 eV or more. It missed 4 distances between lines of unlike elements by 0.34 eV on average, or 0.16% (HSE06 by 0.26 eV and PBEsol by 0.53 eV), and by 0.5 at most. That met our own marks. It had no case like this one, with such a species on this sort of substrate, so these values' errors may be larger. On the molecules by which we chose the PAW files, r²SCAN's shifts differed on average from those of all-electron PySCF, whose whole core relaxes, by 0.18 eV for Si (7%; 6 molecules; 0.11 eV in the final-state part alone), 0.09 eV for Cl (3%; 7 molecules; 0.03 eV in the final-state part alone) and 0.03 eV for O (2%; 8 molecules; 0.05 eV in the final-state part alone). In tests on a few insulators and semiconductors, a line moved by 0.03 eV on average and 0.16 at most with the holes twice as far apart, at the same coverage (21 holes, in PBEsol); by 0.03 eV on average and 0.10 at most with a thicker slab (9 holes, in PBEsol); by 0.01 eV on average and 0.08 at most with a finer k-mesh (15 holes, in PBEsol); by 0.03 eV on average and 0.13 at most with a cutoff of 600 eV and exact projectors (9 holes, in r²SCAN). Between our thin slabs of one compound, the distance of the substrate's own lines from each other varies by up to about 0.4 eV (0.7 in SrTiO₃). No shift of a surface species from a free molecule was checked against measurements, and such a one also has the error of the face's vacuum level. The lines are for this coverage, and include the field of the species in the other cells. In three PBEsol tests outside metals, a quarter of the coverage moved a line by 0.14 to 0.37 eV, or 14 to 27% of the species' change to the vacuum level. A line also depends on its structure: bonds 0.02 Å shorter moved one molecule's Hf 4f by 0.22 eV.", "not_calculated": "La's line, which charge transfer splits in two.", "substrate": {"about": "Its own lines are of a hole on one atom near the clean slab's middle, which is only 5 Å under its outermost atoms, moved by their initial-state shifts to the mean of that element's atoms there.", "doubt": "The energy of the hole in O was slow to settle, so such a line, and the shifts from it, are less sure.", "binding_energy_eV": {"O 1s": {"r²SCAN": 533.14, "HSE06": 533.09, "PBEsol": 533.43}}, "electronic_permittivity_in_the_slab's_middle_in_r²SCAN": 4.4, "change_of_the_vacuum_level_from_the_clean_face's_in_r²SCAN_eV": 0.63}, "lines": [{"line": "Si 2p3/2", "atom": "Si1", "which_is": "Si in ClH2Si, bonded to 2 H and Cl, and to O of the surface", "atoms_like_it_with_itself": 1, "bond_lengths_ang": {"H": [1.47, 1.48], "Cl": [2.11], "surface O": [1.63]}, "height_over_the_clean_face's_outermost_heavy_atom_ang": 2.2, "doubt": "Its energy was slow to settle, as La₂O₃'s is without a hole too, and so is a little less sure.", "binding_energy_eV": {"r²SCAN": 106.46, "HSE06": 106.56, "PBEsol": 106.31}, "shifts": [{"from": "free SiH2Cl2's Si bonded to 2 H and 2 Cl", "eV": {"r²SCAN": -2.38, "HSE06": -2.32, "PBEsol": -2.42}, "initial-state_part_in_r²SCAN_eV": -1.21, "final-state_part_in_r²SCAN_eV": -1.17}], "in_r²SCAN": {"bader_charge_without_and_with_the_hole_e": [2.82, 2.27], "species'_gain_of_bader_electrons_with_the_hole": 0.31, "correction_for_the_hole's_images_already_included_eV": 3.18}}, {"line": "Cl 2p3/2", "atom": "Cl2", "which_is": "Cl, bonded to 2 La of the surface", "atoms_like_it_with_itself": 1, "bond_lengths_ang": {"surface La": [2.98, 3.02]}, "height_over_the_clean_face's_outermost_heavy_atom_ang": 1.7, "doubt": "Its energy was slow to settle, as La₂O₃'s is without a hole too, and so is a little less sure.", "binding_energy_eV": {"r²SCAN": 202.41, "HSE06": 202.44, "PBEsol": 202.49}, "shifts": [{"from": "free SiH2Cl2's Cl bonded to Si", "eV": {"r²SCAN": -4.04, "HSE06": -4.0, "PBEsol": -3.97}, "initial-state_part_in_r²SCAN_eV": -2.3, "final-state_part_in_r²SCAN_eV": -1.74}], "in_r²SCAN": {"bader_charge_without_and_with_the_hole_e": [-0.78, 0.0], "species'_gain_of_bader_electrons_with_the_hole": 0.18, "correction_for_the_hole's_images_already_included_eV": 3.07}}, {"line": "Cl 2p3/2", "atom": "Cl3", "which_is": "Cl in ClH2Si, bonded to Si, and to La of the surface", "atoms_like_it_with_itself": 1, "bond_lengths_ang": {"Si": [2.11], "surface La": [3.21]}, "height_over_the_clean_face's_outermost_heavy_atom_ang": 2.6, "doubt": "Its energy was slow to settle, as La₂O₃'s is without a hole too, and so is a little less sure.", "binding_energy_eV": {"r²SCAN": 204.36, "HSE06": 204.39, "PBEsol": 204.31}, "shifts": [{"from": "free SiH2Cl2's Cl bonded to Si", "eV": {"r²SCAN": -2.1, "HSE06": -2.05, "PBEsol": -2.14}, "initial-state_part_in_r²SCAN_eV": -0.81, "final-state_part_in_r²SCAN_eV": -1.29}], "in_r²SCAN": {"bader_charge_without_and_with_the_hole_e": [-0.78, 0.0], "species'_gain_of_bader_electrons_with_the_hole": 0.14, "correction_for_the_hole's_images_already_included_eV": 3.24}}, {"line": "O 1s", "atom": "O4", "which_is": "surface O bonded to 3 La, and to Si of the species", "atoms_like_it_with_itself": 1, "bond_lengths_ang": {"La": [2.55, 2.62, 2.63], "species Si": [1.63]}, "height_over_the_clean_face's_outermost_heavy_atom_ang": 0.5, "doubt": "Its energy was slow to settle, as La₂O₃'s is without a hole too, and so is a little less sure.", "binding_energy_eV": {"r²SCAN": 535.51, "HSE06": 535.53, "PBEsol": 535.58}, "shifts": [{"from": "the substrate's own line", "eV": {"r²SCAN": 2.37, "HSE06": 2.43, "PBEsol": 2.15}, "initial-state_part_in_r²SCAN_eV": 1.43, "final-state_part_in_r²SCAN_eV": 0.94}], "in_r²SCAN": {"bader_charge_without_and_with_the_hole_e": [-1.57, -0.92], "correction_for_the_hole's_images_already_included_eV": 3.0}}, {"line": "O 1s", "atom": "O5", "which_is": "surface O bonded to 4 La", "atoms_like_it_with_itself": 1, "bond_lengths_ang": {"La": [2.32, 2.35, 2.39, 2.52]}, "height_over_the_clean_face's_outermost_heavy_atom_ang": -1.0, "doubt": "Its energy was slow to settle, as La₂O₃'s is without a hole too, and so is a little less sure.", "binding_energy_eV": {"r²SCAN": 532.95, "HSE06": 532.93, "PBEsol": 533.26}, "shifts": [{"from": "the substrate's own line", "eV": {"r²SCAN": -0.19, "HSE06": -0.16, "PBEsol": -0.17}, "initial-state_part_in_r²SCAN_eV": -0.31, "final-state_part_in_r²SCAN_eV": 0.12}], "in_r²SCAN": {"bader_charge_without_and_with_the_hole_e": [-1.35, -0.85], "correction_for_the_hole's_images_already_included_eV": 2.76}}], "agreement_of_the_functionals": {"shifts_whose_sign_they_agree_on": 5, "shifts_whose_sign_they_disagree_on": 0, "their_mean_span": "0.12 eV, or 5% of the shifts' mean size"}, "clean_face's_top_atoms'_binding_energies_in_r²SCAN_eV": ["O bonded to 3 La, 0.0 Å deep: 533.11", "O bonded to 6 La, 2.1 Å deep: 532.89"], "structure": {"about": "In Å, with z along the outward normal. The atoms with lines are numbered, and the rest of the species and the slab's nearest atoms follow.", "cell_ang": [[11.786, 0.0, 0.0], [-5.893, 10.207, 0.0], [0.0, 0.0, 24.0]], "atoms": ["Si1 0.00 0.00 0.00", "Cl2 -0.75 -2.89 -0.48", "Cl3 0.34 2.04 0.44", "O4 0.07 -0.07 -1.62", "O5 -1.94 -3.62 -3.16", "H 1.11 -0.71 0.66", "H -1.34 -0.24 0.57", "La -3.96 -4.74 -2.85", "La -1.93 -1.31 -2.77", "La 0.14 -4.69 -2.69", "La -1.90 -3.57 -5.69", "La 0.09 2.21 -2.76", "La 2.10 -1.34 -2.71", "O -4.11 -2.24 -4.30", "O -1.88 -6.19 -4.35", "O 0.31 -2.13 -4.16", "O -1.74 0.83 -4.12", "O 1.92 0.95 -4.18", "O -3.84 -6.91 -2.16", "O 2.12 -3.59 -2.18"]}, "run_times": ["the ground state of a slab in VASP, in PBEsol and then r²SCAN and then HSE06, with its answer to a field (95 atoms): 5,819 s on 16 vCPUs (AMD EPYC).", "a core hole of a slab in VASP, in PBEsol and then r²SCAN and then HSE06, 5 runs (95 atoms): 2,227 to 3,094 s each on 16 vCPUs (AMD EPYC)."]}